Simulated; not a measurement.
{"formula": "Mg2SnSe4", "space_group": "Pnma", "property": "refractive index and optical absorption", "method": {"name": "r²SCAN+rVV10 by independent particles, moved to HSE06's gap, without excitons, local fields, phonons or spin–orbit coupling", "program": "dft", "known_error": "In our tests on 54 crystals with direct gaps over 1.2 eV, it missed the refractive index measured below the gap by 3% on average, while Abbe numbers were about a quarter too high, and absorption near the edge was often only half the measured."}, "notes": ["The onsets share the error of HSE06's gap. In our tests on 150 semiconductors to which it gave 1 to 4 eV, HSE06 missed the measured gap by 0.3 eV on average, and was up to about 1 eV too narrow in ionic ones.", "The remaining notes are on the crystal's structure and ground state.", "The gap in r²SCAN+rVV10 is typically 20 to 30% too narrow, by our tests.", "With spin–orbit coupling a gap in r²SCAN+rVV10 is usually too narrow, so it needn't be nearer the real one than the gap without."], "caution": "Some of these results are doubtful; see the notes after them.", "structure": {"cell": {"a": 13.61, "b": 7.88, "c": 6.517}, "sites": [["Mg", "4a", 0, 0, 0], ["Mg", "4c", 0.2314, 0.25, 0.5006], ["Sn", "4c", 0.4116, 0.25, 0.92], ["Se", "4c", 0.0782, 0.25, 0.7562], ["Se", "4c", 0.4076, 0.25, 0.3032], ["Se", "8d", 0.1694, 0.5018, 0.239]], "relaxed_in": "r²SCAN+rVV10", "starting_structure": "a calculated one from the Materials Project"}, "values": {"refractive_index_at_long_wavelengths": 2.52, "electronic_permittivity": 6.34, "refractive_index_at_589_nm": 2.75, "refractive_index_at_589_nm_by_polarisation": {"along a": 2.67, "along b": 2.67, "along c": 2.9}, "birefringence_at_long_wavelengths": 0.186, "birefringence_at_589_nm": 0.229, "abbe_number": null, "onset_of_direct_absorption_at_1_per_μm_eV": 2.42, "onset_above_band_gap_eV": 0.05, "onset_of_direct_absorption_at_10_per_μm_eV": 3.04, "direct_absorption_at_589_nm_per_μm": 0, "efficiency_of_an_ideal_solar_cell_0.5_μm_thick_by_direct_absorption_percent": 13.6}, "ground_state": {"method": "r²SCAN+rVV10", "program": "dft", "energy_above_hull_meV_per_atom": 11, "magnetic_order": "none"}, "notes_on_the_results": {"notes": ["Every transition is moved up by 0.44 eV, which makes the least direct gap 2.38 eV, as in HSE06. That is also its band gap, to within 0.02 eV.", "The transition across r²SCAN+rVV10's least direct gap, at Γ, is allowed: its Kane energy 2|p|²/m is 4.38 eV, as a mean over polarisations (6.8 along a, 6.3 along b and 0.00 along c). That is summed over the 3 transitions within about 0.03 eV of the lowest.", "Some polarisation reaches 1 per μm at 2.40 eV, and at 2.60 eV all of them do, a spread of 0.20 eV. By axis, it is first reached at 2.40 eV along a, 2.40 eV along b and 2.60 eV along c.", "Up to 9 eV, the mean ε₂, smoothed, has peaks of 5.3 at 3.8 eV and 9.4 at 6.0 eV.", "The mean index rises by 0.3106 from 656 to 486 nm, for an Abbe number of 5.6, which doesn't count, since the crystal absorbs at or near those wavelengths.", "Sunlight (AM1.5G) offers 7.9 mA/cm² above the band gap of 2.37 eV, of which a film 500 nm thick on a mirror, with no reflection at its front, absorbs 7.2. With only the radiative loss of a perfect absorber with that gap, a film's efficiency would be 13.6%.", "Spin–orbit coupling, which is left out, narrows the least direct gap by 0.13 eV, and may move the onsets by as much.", "The remaining notes are on the crystal's structure and ground state.", "The ground state's band edges weren't searched for again with spin–orbit coupling, so its gap with that may be too wide."]}, "run_times": {"this_property": ["HSE06 single point with band energies (28 atoms, 18 k-points, bands at 7 k-points): 67 s on 32 vCPUs (AMD EPYC).", "r²SCAN+rVV10 single point with independent-particle optics, 2 runs (28 atoms, 24 k-points): 28 s (1 k-point for the optics, 49 empty bands) and 11 min (127 empty bands) on 16 vCPUs (AMD EPYC).", "Together these used 3.6 vCPU-hours."]}}